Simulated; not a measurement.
{"formula": "Ca3Au7Ge4", "space_group": "Imm2", "property": "relaxed structure and formation energy", "method": {"name": "r²SCAN", "program": "our DFT code", "known_error": "On alloys and other crystals with few anions or none in our tests, it missed measured formation enthalpies by 0.05 eV per atom and volumes by 1.5% on average. Its competing phases and elements may have used any of our builds. Put on one zero, their energies agreed within 0.13 meV per atom in nine of ten, but about one magnetic run in fifty ended in another state."}, "notes": ["A learned potential took the relaxation's first steps, and DFT finished it. No distortion of lower symmetry was looked for, except any that an order of spins or orbitals brings, so the crystal may be unstable against one.", "The values with spin–orbit coupling rest on a further run, with no atom moved. All the others leave it out. In our tests on six compounds, our DFT code and VASP differed by 0.01 eV per atom on average in the coupling's effect on the formation energy.", "The hull is built from a list of measured and predicted phases of these elements, in the same method. Most of those were relaxed by a learned potential and then loosely by DFT, which in a few left the potential's cell as it was.", "In our tests the cohesive energies of 22 transition metals missed by 0.4 eV per atom on average, and a compound carries its elements' errors in proportion.", "The states at the Fermi level are averaged over about 0.1 eV.", "A label such as Ca1 counts that element's sites, in the structure's order.", "The formation energy is relative to fcc Ca, fcc Au and diamond Ge.", "The relaxed crystal is itself among the listed phases, one from the Materials Project."], "structure": {"cell": {"a": 4.394, "b": 13.072, "c": 9.754}, "sites": [["Ca", "2a", 0, 0, 0], ["Ca", "4d", 0, 0.3112, 0.0047], ["Au", "2a", 0, 0, 0.5016], ["Au", "2b", 0, 0.5, 0.1961], ["Au", "2b", 0, 0.5, 0.8095], ["Au", "4d", 0, 0.1338, 0.7433], ["Au", "4d", 0, 0.3403, 0.616], ["Ge", "4d", 0, 0.1302, 0.2737], ["Ge", "4d", 0, 0.3185, 0.3583]], "relaxed_in": "r²SCAN", "before_relaxation": {"source": "a calculated one from the Materials Project", "space_group": "Imm2", "cell": {"a": 4.395, "b": 13.134, "c": 9.702}, "sites": [["Ca", "2a", 0, 0, 0], ["Ca", "4d", 0, 0.3109, 0.004], ["Au", "2a", 0, 0, 0.5008], ["Au", "2b", 0, 0.5, 0.1978], ["Au", "2b", 0, 0.5, 0.8081], ["Au", "4d", 0, 0.1337, 0.7415], ["Au", "4d", 0, 0.3405, 0.6168], ["Ge", "4d", 0, 0.1313, 0.2748], ["Ge", "4d", 0, 0.3192, 0.3578]]}}, "values": {"formation_energy_eV_per_atom": -0.527, "energy_above_hull_meV_per_atom": 14, "cohesive_energy_eV_per_atom": 3.79, "band_gap_eV": 0.0, "states_at_fermi_level_per_eV_per_atom": 0.36, "unenhanced_sommerfeld_coefficient_mJ_per_K2_per_mol_of_atoms": 0.84, "density_g_per_cm3": 10.61, "volume_Å3_per_atom": 20.01, "magnetic_order": "none", "formation_energy_with_spin_orbit_eV_per_atom": -0.539, "band_gap_with_spin_orbit_eV": 0.0, "states_at_fermi_level_with_spin_orbit_per_eV_per_atom": 0.35, "dimensions_of_bonding": 3, "is_polar": true, "nearest_neighbours_Å": {"Au–Ge": 2.53, "Ge–Ge": 2.6, "Au–Au": 2.81, "Ca–Au": 3.05}, "neighbours": {"Ca1": "10 Au (6 at 3.05 to 3.23 and 4 at 3.69 to 3.73 Å) and 6 Ge (2 at 3.17 and 4 at 3.52 Å)", "Ca2": "9 Au at 3.09 to 3.45 Å and 6 Ge at 3.12 to 3.53 Å", "Au1": "2 Ge at 2.80 Å, 6 Au (2 at 2.89, 2 at 2.90 and 2 at 2.94 Å) and 4 Ca at 3.30 Å", "Au2": "6 Au (4 at 2.85 and 2 at 2.90 Å), 2 Ge at 2.85 Å and 4 Ca (2 at 3.09 and 2 at 3.69 Å)", "Au3": "4 Ge at 2.80 Å, 4 Au (2 at 2.81 and 2 at 2.89 Å) and 2 Ca at 3.12 Å", "Au4": "2 Ge at 2.54 Å (119° apart), 4 Au (2 at 2.85, 1 at 2.94 and 1 at 2.97 Å) and 4 Ca (1 at 3.05, 2 at 3.28 and 1 at 3.45 Å)", "Au5": "3 Ge (1 at 2.53 and 2 at 2.71 Å), 2 Au at 2.81 and 2.97 Å and 4 Ca (2 at 3.15 and 2 at 3.23 Å)", "Ge1": "1 Ge at 2.60 Å, 5 Au (2 at 2.71 and 3 at 2.80 Å) and 4 Ca (1 at 3.17, 2 at 3.24 and 1 at 3.53 Å) [1 more Ge at 3.40 Å]", "Ge2": "4 Au (1 at 2.53, 2 at 2.54 and 1 at 2.85 Å), 1 Ge at 2.60 Å and 5 Ca (2 at 3.12, 1 at 3.45 and 2 at 3.52 Å)"}, "lowest_mixture_of_other_formulas": [{"formula": "Ca3Au9Ge2", "space_group": "Pnnm", "share_of_atoms": 0.667, "formation_energy_eV_per_atom": -0.557, "structure_is_from": "the Materials Project"}, {"formula": "CaAuGe", "space_group": "Pnma", "share_of_atoms": 0.214, "formation_energy_eV_per_atom": -0.788, "structure_is_from": "the Materials Project"}, {"formula": "Ge", "share_of_atoms": 0.119}], "energy_above_that_mixture_meV_per_atom": 14}, "notes_on_the_results": {"notes": ["Another structure of this formula, one from the Materials Project in space group Pnnm, lies 1 meV per atom above the crystal, which counts as a tie, and has nearly the same volume.", "No lower state came from starting with parallel spins."]}, "run_times": {"relaxation_and_ground_state": ["The learned potential PET-MAD, first guess at the structure, which DFT may not use (14 atoms): 13 s on 4 vCPUs (Intel Xeon).", "Our DFT code, r²SCAN single point, 2 runs (14 atoms): 32 s (135 k-points, light settings) and 49 s (45 k-points, spin-polarised) on 4 vCPUs (Intel Xeon).", "Our DFT code, r²SCAN single point, 3 runs (14 atoms): from 22 s (135 k-points, spin-polarised, light settings) to 29 s (324 k-points) on 16 vCPUs (Intel Xeon), summing to 76 s.", "Our DFT code, r²SCAN relaxation, 2 runs (14 atoms): 36 s (135 k-points, 6 steps) and 1.7 min (324 k-points, 8 steps) on 16 vCPUs (Intel Xeon).", "Our DFT code, r²SCAN single point with band energies (14 atoms, 160 k-points, bands at 135 k-points): 40 s on 16 vCPUs (Intel Xeon).", "Our DFT code, r²SCAN single point with density of states (14 atoms, 81 k-points, 648-point k-mesh for the density of states): 42 s on 16 vCPUs (Intel Xeon).", "Our DFT code, r²SCAN+SOC single point with density of states (14 atoms, 81 k-points, 648-point k-mesh for the density of states): 3.4 min on 16 vCPUs (Intel Xeon).", "Together these used 2.3 vCPU-hours."]}}